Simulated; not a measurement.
{"formula": "La10Bi8O27", "space_group": "P1", "property": "band gap under pressure", "method": {"name": "r²SCAN, from cells of slightly less and more volume with the shape and atoms relaxed, at 0 K", "program": "dft", "known_error": "In our tests of r²SCAN on nine mostly stiff crystals without moments, the gap's dE/d ln V was on average 1.0 eV from the measured one and its dE/dP 7 meV per GPa, though a soft crystal's error per GPa can be many times that."}, "notes": ["The slopes leave out spin–orbit coupling, which can change them.", "The remaining notes are on the crystal's structure and ground state.", "The gap in r²SCAN is typically 20 to 30% too narrow, by our tests.", "With spin–orbit coupling a gap in r²SCAN is usually too narrow, so it needn't be nearer the real one than the gap without."], "caution": "Some of these results are doubtful; see the notes after them.", "structure": {"cell": {"a": 8.222, "b": 10.399, "c": 10.429, "alpha": 70.92, "beta": 78.59, "gamma": 78.57}, "sites": [["La", "1a", 0, 0, 0], ["La", "1a", 0.0014, 0.6818, 0.3094], ["La", "1a", 0.1707, 0.6763, 0.6381], ["La", "1a", 0.1753, 0.3406, 0.9488], ["La", "1a", 0.3389, 0.6752, 0.9698], ["La", "1a", 0.497, 0.7013, 0.3037], ["La", "1a", 0.5022, 0.0086, 0.9674], ["La", "1a", 0.6756, 0.6463, 0.6429], ["La", "1a", 0.6785, 0.3342, 0.9497], ["La", "1a", 0.8353, 0.6769, 0.9687], ["Bi", "1a", 0.0075, 0.3419, 0.6424], ["Bi", "1a", 0.1725, 0.0029, 0.3022], ["Bi", "1a", 0.3326, 0.3637, 0.2845], ["Bi", "1a", 0.3371, 0.9797, 0.6652], ["Bi", "1a", 0.4979, 0.3438, 0.6406], ["Bi", "1a", 0.6719, 0.0012, 0.3021], ["Bi", "1a", 0.8397, 0.3643, 0.2864], ["Bi", "1a", 0.8373, 0.9808, 0.6658], ["O", "1a", 0.0431, 0.7497, 0.075], ["O", "1a", 0.0712, 0.3894, 0.3207], ["O", "1a", 0.1142, 0.9199, 0.6191], ["O", "1a", 0.1307, 0.5862, 0.8797], ["O", "1a", 0.2032, 0.7845, 0.38], ["O", "1a", 0.2105, 0.0909, 0.081], ["O", "1a", 0.2249, 0.3947, 0.698], ["O", "1a", 0.2651, 0.9378, 0.8766], ["O", "1a", 0.3168, 0.5698, 0.2473], ["O", "1a", 0.3748, 0.3883, 0.0794], ["O", "1a", 0.41, 0.7677, 0.7074], ["O", "1a", 0.4487, 0.9499, 0.2537], ["O", "1a", 0.4641, 0.5655, 0.5521], ["O", "1a", 0.4678, 0.2662, 0.8583], ["O", "1a", 0.5419, 0.7694, 0.0549], ["O", "1a", 0.5602, 0.0284, 0.7241], ["O", "1a", 0.6341, 0.57, 0.893], ["O", "1a", 0.6997, 0.0894, 0.085], ["O", "1a", 0.7083, 0.7828, 0.3913], ["O", "1a", 0.7279, 0.3929, 0.6945], ["O", "1a", 0.7726, 0.5709, 0.2477], ["O", "1a", 0.8247, 0.9386, 0.8773], ["O", "1a", 0.8486, 0.7691, 0.7063], ["O", "1a", 0.8874, 0.385, 0.0819], ["O", "1a", 0.9471, 0.9462, 0.2503], ["O", "1a", 0.9696, 0.2532, 0.8624], ["O", "1a", 0.9745, 0.5599, 0.5581]], "relaxed_in": "r²SCAN", "starting_structure": "a calculated one from the Materials Project"}, "values": {"gap_slope_with_pressure_meV_per_GPa": null, "gap_slope_with_log_volume_eV": null, "least_direct_gap_slope_with_log_volume_eV": null, "hydrostatic_bulk_modulus_GPa": 59.4}, "ground_state": {"method": "r²SCAN", "program": "dft", "energy_above_hull_meV_per_atom": 3, "band_gap_eV": 1.64, "band_gap_with_spin_orbit_eV": 1.52, "magnetic_order": "none"}, "notes_on_the_results": {"notes": ["With 2% less and more volume (steps of 0.02 in ln V), and the shape and atoms relaxed, the pressure changes by +1.25 and −1.13 GPa, which is a bulk modulus of 59.4 GPa. Each 1% of volume changes a by 0.13%, b by 0.49% and c by 0.43%, and the angles too.", "The r²SCAN gap changes by −15 meV when squeezed and by +28 meV when stretched. Those make no single slope. The squeezed side alone gives a dE/d ln V of 0.74 eV and the stretched side 1.41, and neither counts as a result.", "The least direct gap changes by −15 meV when squeezed and by +28 meV when stretched. Those make no single slope. The squeezed side alone gives a dE/d ln V of 0.74 eV and the stretched side 1.41, and neither counts as a result.", "The remaining notes are on the crystal's structure and ground state.", "The ground state's band edges weren't searched for again with spin–orbit coupling, so its gap with that may be too wide."]}, "run_times": {"this_property": ["r²SCAN relaxation in a fixed cell, 9 runs (45 atoms, 60 k-points): from 2.1 min (3 steps) to 4.4 min (6 steps) on 16 vCPUs (AMD EPYC), summing to 31 min.", "r²SCAN single point with band energies, 3 runs (45 atoms, 12 k-points, bands at 29 k-points): 37 to 48 s each on 16 vCPUs (AMD EPYC), summing to 2.2 min.", "Together these used 8.8 vCPU-hours."]}}